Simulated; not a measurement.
{"formula": "Li2SiAs2", "space_group": "Ibam", "property": "spin–orbit splittings at the band edges", "method": {"name": "r²SCAN with spin–orbit coupling", "program": "dft", "known_error": "In our tests on 11 semiconductors with no atom heavier than tellurium, r²SCAN's split-off energies were typically 5% under the measured ones (in Carrier and Wei, arXiv:cond-mat/0403409), while its gaps are usually too narrow, and its spin splittings have had only one test against measurement (Sakano et al., arXiv:1205.3005)."}, "notes": ["The bands, and so the gap, were made self-consistent with spin–orbit coupling, with no atom moved.", "The crystal has an inversion, which with time reversal keeps every level twofold, so no band's spins are split.", "Coordinates of k are in the reciprocal axes of the conventional cell."], "caution": "Some of these results are doubtful; see the notes after them.", "structure": {"cell": {"a": 6.526, "b": 9.863, "c": 6.225}, "sites": [["Li", "8j", 0.1155, 0.3703, 0], ["Si", "4a", 0, 0, 0.25], ["As", "8j", 0.2094, 0.1165, 0]], "relaxed_in": "r²SCAN", "starting_structure": "a guess, made by putting other elements into another crystal's structure, and relaxing or resizing it with learned potentials"}, "values": {"r²SCAN_gap_without_the_coupling_eV": 0.7, "r²SCAN_gap_with_the_coupling_eV": 0.66, "valence_top_at": "Γ", "conduction_bottom_at": "zone-boundary point k = (0, 1, 0)", "valence_spin_splitting_meV": 0, "valence_spin_splitting_coefficient_α_eV_Å": 0, "conduction_spin_splitting_meV": 0, "conduction_spin_splitting_coefficient_α_eV_Å": 0}, "ground_state": {"method": "r²SCAN", "program": "dft", "energy_above_hull_meV_per_atom": 48, "magnetic_order": "none"}, "notes_on_the_results": {"notes": ["Without the coupling, the valence edge at Γ has three levels within 448 meV. With it, the second pair of levels there lies 178 meV lower than the first, and the third 545 meV lower. The closest fit to one threefold level has a split-off energy of 270 meV. That doesn't count as a value, since levels so far apart may be unrelated, and fit by chance.", "Without the coupling, the conduction edge isn't a threefold level that lies clear of the other bands, so it gets no split-off energy.", "The remaining notes are on the crystal's structure and ground state.", "The crystal lies 48 meV per atom above another structure of this formula, one from our own calculations in space group P2_12_12_1.", "At its size, the gap in r²SCAN is typically 20 to 40% too narrow, by our tests, and can be under half the real one."]}, "run_times": {"this_property": ["r²SCAN+SOC single point with band energies (10 atoms, 72 k-points, with a search for the band edges over many further k-points): 7 s on 16 vCPUs (AMD EPYC)."]}}